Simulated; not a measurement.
{"formula": "C14H18Cl2N2O2", "space_group": "P-1", "property": "refractive index and optical absorption", "method": {"name": "r²SCAN+rVV10 by independent particles, moved to HSE06's gap, without excitons, local fields, phonons or spin–orbit coupling", "program": "dft", "known_error": "In our tests on three crystals of molecules or rare-gas atoms the refractive index was 6 to 9% too high, partly because their relaxed cells are denser than the measured ones."}, "notes": ["Local fields, which are strong in a molecule or a molecular ion, would lower the index most along its bonds, and can halve the birefringence, though they hardly changed a carbonate's.", "The onsets rest on HSE06's gap, which is too narrow in such crystals, and leave out excitons, which lower a real edge and so take back much of that error, or reverse it. In our two tests, that gap lay 0.3 and 0.4 eV above the measured edge of absorption.", "Coordinates of k are in the reciprocal axes of the conventional cell.", "The remaining notes are on the crystal's structure and ground state.", "In a crystal of molecules, the gap in r²SCAN+rVV10 was typically 35 to 45% narrower than by G₀W₀ in our tests."], "values": {"refractive_index_at_long_wavelengths": 1.79, "electronic_permittivity": 3.21, "refractive_index_at_589_nm": 1.85, "refractive_index_at_589_nm_by_polarisation": {"at 39° from c": 1.58, "at 39° from a": 1.91, "at 41° from b": 2.04}, "birefringence_at_long_wavelengths": 0.382, "birefringence_at_589_nm": 0.46, "abbe_number": 17, "onset_of_direct_absorption_at_1_per_μm_eV": 3.84, "onset_above_band_gap_eV": 0.03, "onset_of_direct_absorption_at_10_per_μm_eV": 3.88, "direct_absorption_at_589_nm_per_μm": 0, "efficiency_of_an_ideal_solar_cell_0.5_μm_thick_by_direct_absorption_percent": 0.2}, "structure": {"cell": {"a": 5.308, "b": 8.097, "c": 8.64, "alpha": 83.29, "beta": 74.42, "gamma": 87.8}, "sites": [["C", "2i", 0.0325, 0.4273, 0.4533], ["C", "2i", 0.0843, 0.8386, 0.6103], ["C", "2i", 0.1431, 0.7043, 0.5202], ["C", "2i", 0.1504, 0.1564, 0.2728], ["C", "2i", 0.2601, 0.6014, 0.9117], ["C", "2i", 0.2717, 0.4194, 0.335], ["C", "2i", 0.3318, 0.2845, 0.2451], ["H", "2i", 0.0524, 0.9433, 0.1927], ["H", "2i", 0.103, 0.6395, 1.0109], ["H", "2i", 0.1861, 0.5849, 0.8083], ["H", "2i", 0.2235, 0.9383, 0.5924], ["H", "2i", 0.2496, 0.0716, 0.0489], ["H", "2i", 0.3304, 0.7038, 0.4313], ["H", "2i", 0.3475, 0.4843, 0.9486], ["H", "2i", 0.3764, 0.9537, 0.185], ["H", "2i", 0.4124, 0.5186, 0.3106], ["O", "2i", 0.4457, 0.7337, 0.8724], ["N", "2i", 0.2115, 0.0226, 0.1704], ["Cl", "2i", 0.2842, 0.1814, 0.8077]], "relaxed_in": "r²SCAN+rVV10", "starting_structure": "a measured one from the Crystallography Open Database"}, "ground_state": {"method": "r²SCAN+rVV10", "program": "dft", "energy_above_hull_meV_per_atom": 186, "magnetic_order": "none"}, "notes_on_the_results": {"notes": ["Every transition is moved up by 0.72 eV, which makes the least direct gap 3.84 eV, as in HSE06. The band gap in HSE06 is 3.81 eV, and without phonons nothing is absorbed between the two.", "The transition across r²SCAN+rVV10's least direct gap, at the zone-boundary point k = (0.5, 0, 0), is allowed: its Kane energy 2|p|²/m is 1.43 eV, as a mean over polarisations.", "Some polarisation reaches 1 per μm at 3.84 eV, and at 5.25 eV all of them do, a spread of 1.41 eV. The first polarisation lies at 26° from b and the last at 40° from c, 74° apart.", "Up to 11 eV, the mean ε₂, smoothed by 0.1 eV, has peaks of 2.6 at 4.1 eV, 2.7 at 5.2 eV, 2.5 at 5.7 eV and 2.2 at 6.3 eV."]}, "run_times": {"this_property": ["HSE06 single point with band energies (38 atoms, 16 k-points, bands at 4 k-points): 23 s on 16 vCPUs (Intel Xeon).", "r²SCAN+rVV10 single point with independent-particle optics (38 atoms, 60 k-points, 30-point k-mesh for the optics, 144 bands, k·p interpolation between the k-points): 61 s on 16 vCPUs (Intel Xeon).", "r²SCAN+rVV10 single point with independent-particle optics (38 atoms, 60 k-points, 1 k-point for the optics, 53 empty bands): 31 s on 16 vCPUs (Intel Xeon).", "Together these used 31 vCPU-minutes."]}}